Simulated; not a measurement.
{"formula": "Ba2Cu(PO4)2", "space_group": "C2/m", "property": "Bader charges", "method": {"name": "r²SCAN+U (U = 3 eV on Cu), with Bader's analysis of the density", "program": "our DFT code", "known_error": "In our tests on over 100 crystals, our DFT code's and VASP's mean charges of an element differed by 0.01 e in the median, and by about 0.3 e at most, in perchlorates, where our DFT code's match a calculation with all the electrons."}, "notes": ["Sites are numbered by element in the order of the structure's list, and are given only where an element's atoms differ by 0.05 e or more.", "A Bader charge is not an oxidation state: in a salt it's usually smaller, and in an alloy it also counts how the atoms share the space.", "Our own script averages the atoms' charges, and gives any maximum of the density on a bond between two like atoms of a non-metal or metalloid to those atoms.", "The remaining notes are on the crystal's structure and ground state.", "In our tests on ten oxides and oxychlorides of divalent Cu, the gap in r²SCAN with a U missed measured ones by 0.4 eV on average, and was from 1.0 too narrow to 0.4 too wide.", "r²SCAN+U can choose the wrong magnetic order, or give one to a crystal that really has none."], "values": {"mean_charges_e": {"Ba": 1.68, "Cu": 1.26, "P": 3.85, "O": -1.54}, "charges_of_unlike_sites_e": {"O1": -1.58, "O2": -1.58, "O3": -1.51}, "mean_basin_volumes_Å3": {"Ba": 24.7, "Cu": 13.4, "P": 2.8, "O": 16.2}}, "structure": {"cell": {"a": 12.198, "b": 5.147, "c": 6.893, "beta": 105.63}, "sites": [["Ba", "4i", 0.326, 0, 0.2856], ["Cu", "2a", 0, 0, 0], ["P", "4i", 0.3671, 0, 0.7987], ["O", "4i", 0.2454, 0, 0.6577], ["O", "4i", 0.4539, 0, 0.6771], ["O", "8j", 0.1217, 0.2563, 0.0623]], "relaxed_in": "r²SCAN+U (U = 3 eV on Cu)", "starting_structure": "a calculated one from the Open Quantum Materials Database"}, "ground_state": {"method": "r²SCAN+U", "program": "our DFT code", "energy_above_hull_meV_per_atom": 0, "magnetic_order": "antiferromagnetic"}, "notes_on_the_results": {"notes": ["The basins leave out 5% of the cell, where the density is under 0.001 electrons per bohr³.", "The remaining notes are on the crystal's structure and ground state.", "The crystal's relaxation began in space group P-1 with 13 atoms in the primitive cell, and ended within 0.03 Å of the higher symmetry of space group C2/m."]}, "run_times": {"this_property": ["Our DFT code, r²SCAN+U single point with Bader charges (26 atoms, 108 k-points, spin-polarised): 61 s on 16 vCPUs (AMD EPYC)."]}}